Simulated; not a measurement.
{"formula": "Rb3Ti3P7S25", "space_group": "P6_3", "property": "band gap", "method": {"name": "HSE06, without phonons or spin–orbit coupling, but for the values that name the coupling", "program": "dft", "known_error": "In our tests on 150 semiconductors to which it gave 1 to 4 eV, HSE06 missed the measured gap by 0.3 eV on average, and was up to about 1 eV too narrow in ionic ones."}, "structure": {"cell": {"a": 18.299, "c": 6.825}, "sites": [["Rb", "6c", 0.1222, 0.5161, 0], ["Ti", "6c", 0.082, 0.7734, 0.6086], ["P", "2b", "1/3", "2/3", 0.5024], ["P", "6c", 0.0632, 0.2588, 0.3896], ["P", "6c", 0.1308, 0.6374, 0.5053], ["S", "2b", "1/3", "2/3", 0.7875], ["S", "6c", 0.0629, 0.8198, 0.9222], ["S", "6c", 0.0673, 0.8704, 0.3979], ["S", "6c", 0.07, 0.3163, 0.1271], ["S", "6c", 0.0742, 0.6838, 0.3272], ["S", "6c", 0.085, 0.5151, 0.5074], ["S", "6c", 0.1181, 0.3471, 0.6039], ["S", "6c", 0.138, 0.6908, 0.772], ["S", "6c", 0.2542, 0.7028, 0.3604]], "relaxed_in": "r²SCAN+rVV10", "starting_structure": "a calculated one from the Open Quantum Materials Database"}, "values": {"band_gap_eV": 2.3, "gap_type": "direct", "valence_top_at": "Γ", "conduction_bottom_at": "Γ", "least_direct_gap_eV": 2.3, "band_gap_with_spin_orbit_eV": 2.3}, "ground_state": {"method": "r²SCAN+rVV10", "program": "dft", "energy_above_hull_meV_per_atom": 0, "band_gap_eV": 1.52, "magnetic_order": "none"}, "notes_on_the_results": {"notes": ["Spin–orbit coupling doesn't change the gap in r²SCAN on this structure, and so is taken not to change HSE06's."]}, "run_times": {"this_property": ["HSE06 single point with band energies (76 atoms, 3 k-points, bands at 6 k-points): 4.6 min on 32 vCPUs (Intel Xeon).", "r²SCAN single point, 2 runs (76 atoms): 20 s (16 k-points) and 93 s (24 k-points) on 16 vCPUs.", "r²SCAN single point with band energies, 2 runs (76 atoms, 16 k-points): 51 s (bands at 3 k-points) and 2.6 min (bands at 28 k-points) on 16 vCPUs (Intel Xeon).", "r²SCAN+SOC single point with band energies (76 atoms, 16 k-points, with a search for the band edges over many further k-points): 24 min on 16 vCPUs (Intel Xeon).", "Together these used 10 vCPU-hours.", "Of these, the runs added for a study of the band edges with spin–orbit coupling (methods run: r²SCAN, r²SCAN+SOC) used 7.9 vCPU-hours.", "A calculation may also rest on runs that weren't added for it."]}}